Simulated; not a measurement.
{"material": "amorphous SiO₂/largely crystalline HfO₂ with an oxide layer of 50% Mg and 50% W, at 3.6×10¹⁴ cations/cm²", "family": "thinner and thicker dipole layers between amorphous silica and largely crystalline hafnia", "design": {"dopant": "Mg", "codopant": "W", "share": 50, "cations": 4}, "added_cations_1e14_per_cm2": {"Mg": 1.81, "W": 1.81}, "method": "Learned potentials made this structure. NEP89 quenched the two films, and PET-MAD relaxed them, and then, with every mass set to 25 u, melted the middle of the stack at 5000 K, held it at 3200 K for 4.5 ps, cooled it to 1400 K in 9 ps and then to 100 K, and relaxed it. r²SCAN at 500 eV (PAW, Γ point, dipole correction) then relaxed it for up to 12 steps, towards 0.12 eV/Å. Atoms tagged 0 stayed where the potentials put them, and those tagged 2 moved as one body. The undoped stacks' and crystalline oxides' values were calculated beforehand in the DFT code, with the same PAW files. A threshold shift is the vacuum step of a blank, which is the same stack with a layer of HfO₂, less this stack's. The blank's layer has as many cations as this one. What HSE06 adds to the blank is taken from a blank with eight. No cell was tested for whether bonds still join the silica to the hafnia.", "check_against_measurements": "At this dose the method failed its check. With La, Al and Y, mean shifts from the blank were 0.165 V off, where predicting no shift gives 0.166, though the three came out in the measured order. From the stack with no layer, which wasn't the check's zero, they were 0.05 V off. The measured values were interpolated or scaled from other doses, and the other elements and quantities are unchecked at this one. Measured with Mg alone, in other stacks: −0.2 V (Ritzenthaler et al., ICICDT 2015) and −0.5 V (Sato et al., VLSI Symposium 2008), both at unknown doses. No measured shift was compared for W.", "limits": "There is no silicon channel, gate metal or fixed charge, and the layer was put at the interface by hand. The potentials have no explicit long-range electrostatics. PET-MAD's energies favour large dipoles more than r²SCAN's do, so it probably exaggerates differences between layers. The slab's free faces can set its gap. The melt's height is fixed by an assumed volume for each oxide, which the added thickness mostly repeats.", "note": "This is one small glass. Its step scatters from glass to glass by 0.6 to 1.2 V, depending on the layer, so only the mean of many is a prediction. A state's shares are as the DFT code divides it among the atoms, and another division would give other shares.", "zero_of_the_shifts": "The blank only adds HfO₂ to HfO₂, which should shift nothing, yet its vacuum step lies 0.21 ± 0.05 V from that of the stack with no layer, for an unknown cause. So the zero of these shifts is unsure by about that much, and those from the blank were mostly more negative than the measured ones.", "threshold_shift_of_all_cells_V": {"mean": -0.209, "standard_error": 0.069, "cells": 128, "mean_from_the_stack_with_no_layer": 0.004}, "r2SCAN": {"vacuum_step_hafnia_less_silica_eV": -0.149, "slab_gap_eV": 3.024, "highest_filled_state_shares": {"Si": 0.0, "O": 0.94, "Hf": 0.06, "W": 0.0, "Mg": 0.0}, "lowest_empty_state_shares": {"Si": 0.0, "O": 0.4, "Hf": 0.07, "W": 0.53, "Mg": 0.0}, "threshold_shift_V": -2.019, "largest_force_left_eV_per_angstrom": 0.102, "dopants": {"Mg": {"effective_coordination_number": 3.85, "oxygen_bond_angstrom": 2.042, "share_of_its_oxygens_on_Si": 0.25, "share_of_its_oxygens_on_Hf": 0.75}, "W": {"effective_coordination_number": 4.26, "oxygen_bond_angstrom": 1.813, "share_of_its_oxygens_on_Si": 0.33, "share_of_its_oxygens_on_Hf": 0.67}}, "Si_O_Si_bridges": 43, "oxygens_on_one_Si": 10, "O_O_bonds": 0}, "structure_from_the_learned_potentials": {"cell_angstrom": [10.5, 10.5, 28.0], "elements": "Si Si O O Si O Si O Si Si O O O O O O Si O O Si O O Si O O O O O Si O O O O Si O O Si Si O O Si O Si Si O O Si Si O O O O O O Si O O O O O O O Si O O Si O Si Si O O Si O O O O O O Hf O Hf O O O Hf O O O O O O O Hf O O Hf O O O Hf O Hf Hf Hf Hf O Hf O Hf Hf O Hf O O O O O Hf O O Hf Hf O O Hf Hf O O O O O O O O O Hf Hf O O O Hf O Hf Hf W O Mg W Mg O O O O O O O", "tags": "010100001110000111011110010011111110011000011100010101100011100111101110222111122111211111221222111121221221211221212112212121111211122211211112111111111111", "positions_angstrom": [[4.026, 0.804, 5.999], [8.826, 4.469, 10.145], [7.85, 9.579, 5.153], [8.059, 5.793, 9.689], [6.425, 9.243, 5.911], [7.815, 1.216, 8.367], [9.622, 6.257, 5.828], [5.628, 2.714, 8.646], [5.641, 7.229, 11.535], [2.463, 2.688, 10.656], [1.103, 5.748, 11.851], [0.784, 2.546, 5.308], [5.471, 4.987, 5.36], [0.204, 5.222, 5.128], [9.85, 6.064, 7.447], [6.133, 7.403, 9.974], [6.908, 2.072, 9.412], [2.195, 9.809, 9.316], [6.724, 6.075, 7.42], [6.622, 6.152, 9.042], [10.174, 4.28, 9.324], [3.412, 3.824, 9.991], [0.39, 4.349, 12.247], [9.876, 7.841, 5.481], [8.093, 5.905, 5.319], [6.952, 7.311, 12.588], [2.8, 4.302, 5.248], [1.184, 4.244, 7.321], [4.202, 5.366, 13.32], [6.509, 1.265, 10.74], [1.428, 6.212, 9.212], [2.045, 1.825, 9.35], [6.844, 10.135, 13.152], [4.618, 3.955, 8.937], [5.591, 5.048, 9.532], [3.598, 0.368, 7.533], [8.024, 10.09, 8.277], [0.997, 6.812, 10.66], [5.347, 5.108, 14.404], [4.524, 2.376, 5.843], [1.084, 0.961, 5.611], [5.212, 10.276, 5.527], [9.383, 9.387, 5.723], [9.457, 8.979, 10.9], [9.31, 4.658, 11.701], [3.321, 1.929, 11.782], [1.238, 4.073, 5.709], [2.177, 0.593, 8.321], [4.113, 4.438, 7.5], [5.342, 2.195, 13.492], [6.049, 7.687, 5.512], [4.638, 8.388, 11.899], [2.629, 0.649, 5.131], [8.388, 9.502, 9.772], [7.587, 8.716, 13.372], [6.734, 9.429, 7.513], [9.28, 9.691, 7.328], [1.032, 0.646, 7.199], [7.884, 3.208, 10.021], [1.096, 3.196, 11.369], [2.037, 7.938, 11.107], [10.432, 10.447, 5.03], [4.257, 4.004, 5.943], [8.918, 8.858, 12.414], [3.354, 3.97, 13.274], [1.818, 9.546, 10.859], [0.249, 9.966, 10.978], [0.467, 5.274, 8.341], [3.706, 2.327, 13.333], [10.038, 7.501, 10.481], [2.696, 10.003, 12.122], [6.55, 6.152, 5.826], [5.459, 9.816, 22.158], [7.924, 8.397, 20.816], [2.909, 9.94, 22.271], [5.92, 2.216, 16.243], [8.326, 0.45, 15.887], [0.271, 1.311, 20.277], [7.009, 1.533, 12.616], [10.432, 9.968, 22.314], [9.76, 1.394, 21.961], [2.048, 9.169, 14.478], [0.199, 8.165, 20.269], [1.512, 6.467, 18.512], [9.528, 4.731, 21.829], [9.08, 1.344, 13.431], [7.467, 6.03, 18.742], [3.288, 6.727, 13.628], [8.683, 3.158, 15.528], [10.445, 4.662, 20.067], [3.02, 6.598, 22.199], [7.949, 4.545, 20.645], [5.266, 1.601, 17.978], [0.524, 3.056, 22.108], [8.393, 6.423, 22.289], [6.68, 10.002, 20.588], [4.984, 5.779, 11.923], [4.213, 6.108, 17.8], [5.366, 5.106, 20.196], [0.117, 5.322, 15.477], [5.488, 1.341, 20.353], [0.838, 8.121, 17.57], [4.164, 8.28, 21.71], [1.854, 3.052, 20.582], [0.974, 1.419, 17.934], [2.676, 8.307, 20.295], [1.565, 10.003, 20.665], [7.711, 8.402, 14.944], [4.216, 1.094, 21.962], [2.682, 4.806, 17.86], [9.504, 5.294, 17.199], [9.586, 8.072, 21.866], [0.333, 6.483, 22.17], [5.321, 8.373, 19.949], [2.754, 4.845, 20.355], [4.309, 3.469, 18.099], [5.741, 1.784, 22.97], [5.793, 4.88, 18.181], [0.97, 10.014, 18.561], [8.611, 3.003, 22.67], [6.89, 6.372, 20.772], [8.828, 4.048, 18.641], [7.999, 0.913, 21.24], [8.728, 5.909, 14.729], [4.283, 4.981, 21.864], [7.247, 9.528, 16.943], [9.708, 2.414, 17.993], [6.908, 0.075, 18.611], [9.011, 8.389, 17.358], [3.44, 3.058, 22.033], [3.089, 1.136, 17.428], [5.159, 10.221, 16.858], [1.706, 3.153, 18.609], [5.512, 6.81, 22.146], [2.694, 1.189, 20.441], [1.647, 6.507, 20.601], [6.527, 3.621, 15.031], [6.839, 4.996, 16.464], [5.972, 4.336, 22.65], [6.941, 3.171, 18.637], [3.347, 10.352, 15.89], [2.73, 8.73, 17.058], [8.036, 6.723, 16.501], [6.801, 2.85, 21.731], [3.299, 8.609, 13.34], [0.547, 7.187, 15.861], [4.522, 8.075, 17.962], [9.43, 1.599, 15.165], [7.93, 5.434, 13.048], [0.289, 4.124, 13.801], [6.348, 7.791, 17.082], [3.118, 1.396, 14.487], [4.543, 9.245, 14.405], [0.566, 1.208, 15.89], [1.831, 4.571, 16.172], [7.426, 3.499, 13.208]]}, "structure_after_r2SCAN": {"cell_angstrom": [10.5, 10.5, 28.0], "elements": "Si Si O O Si O Si O Si Si O O O O O O Si O O Si O O Si O O O O O Si O O O O Si O O Si Si O O Si O Si Si O O Si Si O O O O O O Si O O O O O O O Si O O Si O Si Si O O Si O O O O O O Hf O Hf O O O Hf O O O O O O O Hf O O Hf O O O Hf O Hf Hf Hf Hf O Hf O Hf Hf O Hf O O O O O Hf O O Hf Hf O O Hf Hf O O O O O O O O O Hf Hf O O O Hf O Hf Hf W O Mg W Mg O O O O O O O", "tags": "010100001110000111011110010011111110011000011100010101100011100111101110222111122111211111221222111121221221211221212112212121111211122211211112111111111111", "positions_angstrom": [[4.026, 0.804, 5.999], [8.8, 4.504, 10.125], [7.85, 9.579, 5.153], [8.008, 5.833, 9.711], [6.425, 9.243, 5.911], [7.815, 1.216, 8.367], [9.622, 6.257, 5.828], [5.628, 2.714, 8.646], [5.501, 7.401, 11.437], [2.428, 2.736, 10.647], [1.09, 5.776, 11.845], [0.784, 2.546, 5.308], [5.471, 4.987, 5.36], [0.204, 5.222, 5.128], [9.85, 6.064, 7.447], [6.031, 7.464, 9.878], [6.91, 2.084, 9.399], [2.127, 9.766, 9.244], [6.724, 6.075, 7.42], [6.577, 6.179, 9.038], [10.143, 4.293, 9.301], [3.35, 3.856, 9.919], [0.348, 4.391, 12.246], [9.876, 7.841, 5.481], [8.093, 5.905, 5.319], [6.816, 7.479, 12.479], [2.8, 4.302, 5.248], [1.184, 4.244, 7.321], [4.081, 5.589, 13.244], [6.467, 1.304, 10.721], [1.385, 6.25, 9.221], [2.032, 1.786, 9.393], [6.764, 10.285, 13.065], [4.615, 3.955, 8.936], [5.582, 5.047, 9.544], [3.598, 0.368, 7.533], [8.024, 10.09, 8.277], [0.954, 6.853, 10.674], [5.269, 5.372, 14.283], [4.524, 2.376, 5.843], [1.084, 0.961, 5.611], [5.212, 10.276, 5.527], [9.383, 9.387, 5.723], [9.388, 9.001, 10.894], [9.291, 4.711, 11.667], [3.344, 2.074, 11.777], [1.238, 4.073, 5.709], [2.177, 0.593, 8.321], [4.113, 4.438, 7.5], [5.248, 2.372, 13.515], [6.049, 7.687, 5.512], [4.528, 8.592, 11.787], [2.629, 0.649, 5.131], [8.315, 9.473, 9.759], [7.462, 8.854, 13.291], [6.734, 9.429, 7.513], [9.28, 9.691, 7.328], [1.032, 0.646, 7.199], [7.881, 3.228, 9.99], [1.058, 3.233, 11.366], [1.945, 8.02, 11.132], [10.432, 10.447, 5.03], [4.257, 4.004, 5.943], [8.848, 8.938, 12.408], [3.262, 4.169, 13.234], [1.723, 9.61, 10.792], [0.153, 10.016, 10.882], [0.467, 5.274, 8.341], [3.624, 2.533, 13.324], [9.978, 7.513, 10.527], [2.578, 10.186, 12.007], [6.55, 6.152, 5.826], [5.188, 10.057, 22.05], [7.654, 8.638, 20.708], [2.639, 10.18, 22.164], [5.735, 2.526, 16.178], [8.089, 0.695, 15.766], [-0.001, 1.56, 20.158], [6.894, 1.698, 12.582], [10.162, 10.208, 22.207], [9.49, 1.634, 21.854], [1.897, 9.359, 14.343], [-0.078, 8.387, 20.159], [1.27, 6.702, 18.404], [9.257, 4.971, 21.721], [8.947, 1.553, 13.36], [7.224, 6.267, 18.645], [3.189, 6.944, 13.581], [8.506, 3.394, 15.424], [10.178, 4.88, 19.952], [2.75, 6.838, 22.091], [7.678, 4.786, 20.537], [5.076, 1.866, 17.9], [0.254, 3.297, 22.0], [8.123, 6.664, 22.182], [6.41, 10.242, 20.481], [4.793, 5.974, 11.809], [3.999, 6.337, 17.691], [5.101, 5.34, 20.086], [-0.079, 5.54, 15.405], [5.218, 1.582, 20.245], [0.601, 8.351, 17.472], [3.893, 8.52, 21.602], [1.583, 3.293, 20.475], [0.743, 1.65, 17.85], [2.406, 8.547, 20.188], [1.295, 10.244, 20.557], [7.533, 8.55, 14.864], [3.945, 1.334, 21.854], [2.456, 5.043, 17.786], [9.299, 5.538, 17.109], [9.315, 8.313, 21.759], [0.063, 6.723, 22.063], [5.046, 8.628, 19.833], [2.484, 5.085, 20.247], [4.072, 3.696, 18.018], [5.471, 2.024, 22.862], [5.56, 5.102, 18.078], [0.722, 10.238, 18.464], [8.341, 3.243, 22.563], [6.619, 6.612, 20.664], [8.604, 4.289, 18.539], [7.729, 1.154, 21.133], [8.547, 6.078, 14.61], [4.013, 5.221, 21.756], [7.033, 9.767, 16.864], [9.475, 2.666, 17.826], [6.696, 0.318, 18.515], [8.787, 8.633, 17.27], [3.17, 3.298, 21.925], [2.833, 1.354, 17.338], [4.96, 10.508, 16.748], [1.451, 3.397, 18.499], [5.242, 7.05, 22.038], [2.423, 1.429, 20.333], [1.377, 6.748, 20.493], [6.412, 3.868, 14.936], [6.662, 5.226, 16.392], [5.702, 4.576, 22.542], [6.705, 3.385, 18.575], [3.144, 10.582, 15.83], [2.498, 8.962, 16.952], [7.822, 6.962, 16.384], [6.531, 3.091, 21.623], [3.198, 8.823, 13.258], [0.301, 7.42, 15.756], [4.299, 8.294, 17.854], [9.252, 1.823, 15.1], [7.841, 5.589, 12.904], [0.181, 4.211, 13.799], [6.13, 8.037, 16.976], [2.948, 1.63, 14.437], [4.413, 9.498, 14.323], [0.377, 1.379, 15.806], [1.649, 4.831, 16.084], [7.277, 3.692, 13.072]]}, "run_times": ["melt and quench of 2 cells with the learned potential PET-MAD, 64 runs (156 atoms): 2,168 to 6,032 s each on 4 vCPUs (AMD EPYC, Intel Xeon).", "r²SCAN relaxation, 128 runs (156 atoms): 76 to 901 s each on 16 vCPUs (AMD EPYC, Intel Xeon).", "HSE06 single point, 4 runs (156 atoms): 387 to 695 s each on 16 vCPUs (AMD EPYC)."]}